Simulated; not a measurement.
{"formula": "Ba2SiSe4", "space_group": "P2_1/m", "property": "point defect", "of": {"defect": "Br on Se's site", "site": ["Se", "2e", 0.6444, 0.25, 0.9534]}, "method": {"name": "HSE06 supercell at one k-point, with the atoms held where r²SCAN+rVV10 left them after a search in PBEsol, and corrected for its size", "program": "VASP 6.6.1, with our DFT code for the band gap and the permittivities, and pydefect 0.10.1 for the correction", "known_error": "Twenty donors' levels were 0.13 eV from measured ones on average, but the eight deeper than 0.1 eV were 0.3 off and the worst 1.2."}, "notes": ["Only the nearest neighbours are listed, so longer bonds may be left out.", "The remaining notes are on the crystal's structure and ground state.", "The gap in r²SCAN+rVV10 is typically 20 to 30% too narrow, by our tests."], "caution": "Some of these results are doubtful; see the notes after them.", "values": {"host_band_gap_eV": 3.25, "stable_charges": [1, -1], "further_charges_may_be_stable": true, "transition_levels": [{"charges": "+1/-1", "above_valence_band_eV": 2.01, "below_conduction_band_eV": 1.24}]}, "structure": {"cell": {"a": 6.878, "b": 7.03, "c": 9.194, "beta": 109.24}, "sites": [["Ba", "2e", 0.2088, 0.25, 0.0415], ["Ba", "2e", 0.2956, 0.25, 0.5813], ["Si", "2e", 0.8007, 0.25, 0.2148], ["Se", "2e", 0.589, 0.25, 0.3595], ["Se", "2e", 0.6444, 0.25, 0.9534], ["Se", "4f", 0.0112, 0.5052, 0.277]], "relaxed_in": "r²SCAN+rVV10", "starting_structure": "a calculated one from the Materials Project"}, "ground_state": {"method": "r²SCAN+rVV10", "program": "our DFT code", "energy_above_hull_meV_per_atom": 0, "magnetic_order": "none"}, "notes_on_the_results": {"notes": ["Charges from +1 to −1 were calculated, in a supercell of 56 atoms whose images lie 11.8 Å apart. There, at one mean-value k-point, away from Γ, VASP relaxed twelve defect structures with PBEsol, and then, with r²SCAN+rVV10, the best at each charge that the defect held. A relaxation stops, often at its first step in the second functional, once it is predicted to gain under 4 meV more in the first or 8 meV in the second, and that gain is counted. One that runs out of steps may have up to 50 meV left. The size correction (after Kumagai and Oba) uses a static permittivity of 10.3 to 18.2 by axis. Of three sites it is on the one that is lowest at a charge of +1, by 0.02 and 0.07 eV in PBEsol. Its other charges were started only there, and on another site its levels may differ.", "VASP then ran HSE06 on three of the defect's structures and on the perfect cell, with the atoms held. Those are the states that were stable in r²SCAN or might become so, and the hybrid hasn't tested any other charge. The valence-band top is the perfect cell's highest level, moved by r²SCAN's step from its k-point to the true top, and the gap of 3.2 eV is HSE06's by our DFT code.", "As the Fermi level rises through the gap, the defect's charge goes from +1 to −1. (+1/−1) lies 2.01 eV above the valence-band top and 1.24 eV below the conduction-band bottom. It takes more than one electron at once, but there the charge 0 lies 0.01 eV higher, so near that a negative U isn't shown.", "Counting from the valence-band top, the study from r²SCAN+rVV10's energies, in the same gap, has (+1/0) at 1.88 eV; (0/−1) at 2.02 eV.", "At a charge of +1, it has 1 Si at 2.47 Å and 1 Ba at 3.40 Å, where Se had 1 Si at 2.29 Å and 1 Ba at 3.35 Å. At a charge of −1, it has 5 Ba at 3.11 to 3.69 Å, 1 Si at 3.18 Å and 2 Se at 3.57 Å, where Se had 1 Si at 2.29 Å and 4 Ba at 3.35 to 3.70 Å, and lies 0.9 Å off the site.", "HSE06 often makes so wide a gap too narrow, by a few tenths of an eV or, in the widest, by over 2 eV, so levels may lie further from one edge or both than is given, and one just inside the true gap may be missed.", "The remaining notes are on the crystal's structure and ground state.", "Learned potentials relaxed some other structures of this formula and put them higher, and DFT didn't calculate them, so one may still be lower."]}, "run_times": {"this_property": ["Our DFT code, r²SCAN single point, 2 runs (14 atoms): 5 s (24 k-points) and 21 s (96 k-points) on 4 vCPUs.", "Our DFT code, r²SCAN single point with band energies, 4 runs (14 atoms): from 14 s (24 k-points, bands at 11 k-points) to 31 s (24 k-points, bands at 75 k-points) on 4 vCPUs, summing to 90 s.", "Our DFT code, HSE06 single point with band energies (14 atoms, 24 k-points, bands at 1 k-point): 2.8 min on 16 vCPUs (AMD EPYC).", "Our DFT code, r²SCAN DFPT Γ-point phonons, permittivity and Born charges with their ground state (14 atoms, 36 k-points, 96-point k-mesh for the density and further k-points of its own for the field's response): 2.9 min on 16 vCPUs (AMD EPYC).", "pydefect, finite-size charge corrections, 13 runs: 2 to 3 s each on 4 vCPUs (AMD EPYC), summing to 32 s.", "Its runs, timed or not, include those on the perfect crystal, and the semilocal search for the defect's structures."]}}